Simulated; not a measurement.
{"formula": "V3WMo8", "space_group": "Immm", "property": "electric field gradients and quadrupole couplings", "method": {"name": "r²SCAN", "program": "dft", "known_error": "In our tests on 74 crystals, 83 quadrupole couplings of various elements lay typically 10% from the measured ones, and within 25% four times in five, though small ones can be far off."}, "notes": ["Spin–orbit coupling is left out, which can move the gradients at and beside W. In our tests it moved some heavy elements' by next to nothing, and Bi's in Bi₂Se₃ by over half."], "caution": "Some of these results are doubtful; see the notes after them.", "structure": {"cell": {"a": 4.397, "b": 8.799, "c": 9.321}, "sites": [["V", "2a", 0, 0, 0], ["V", "4h", 0, 0.2519, 0.5], ["W", "2d", 0.5, 0, 0.5], ["Mo", "4i", 0, 0, 0.3327], ["Mo", "4j", 0.5, 0, 0.164], ["Mo", "8l", 0, 0.2488, 0.1662]], "relaxed_in": "r²SCAN", "starting_structure": "a guess, made by putting other elements into another crystal's structure, and relaxing or resizing it with learned potentials"}, "values": {"sites": null}, "ground_state": {"method": "r²SCAN", "program": "dft", "energy_above_hull_meV_per_atom": 0, "magnetic_order": "none"}, "notes_on_the_results": {"notes": ["The gradients are for atoms at rest. Vzz is the tensor's principal value of largest size, in 10²¹ V/m², and η its asymmetry. C_Q is the size of eQVzz/h, for ⁵¹V, which has spin 7/2 and Q = −52 mb (Stone, IAEA, INDC(NDS)-0833, 2021). A site's number counts its element's sites in the structure's order. None is given as a value, since a gradient at V didn't settle.", "The gradient at V1 didn't settle, since its Vzz of about +0.16 changes by 0.05 on a coarser mesh of k-points.", "The gradient at V2 didn't settle, since its Vzz of about −0.18 changes by 0.05 on a coarser mesh of k-points.", "Vzz at other sites: W −0.06 (with η = 0.89, so of unsure sign), Mo1 −0.94 (with η = 0.95, so of unsure sign), Mo2 −0.11, Mo3 −0.81. Vzz at W and Mo2 is unsure, since it changes much with the k-points.", "At another element's site that isn't called unsure, a coarser mesh of k-points may change the gradient by up to a quarter, or by 0.04 × 10²¹ V/m² where it is small."]}, "run_times": {"this_property": ["r²SCAN single point with electric field gradients, 2 runs (12 atoms): 12 s (1,152 k-points) and 13 s (540 k-points) on 16 vCPUs (AMD EPYC)."]}}